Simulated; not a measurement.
{"formula": "Cu2MnAl", "space_group": "Fm-3m", "property": "relaxed structure and ground state", "method": {"name": "PBE+D3", "program": "dft", "in_general": "The crystal is relaxed with density functional theory in a plane-wave PAW code, using PBE+D3, with spin. That is PBE, a GGA functional, with the D3(BJ) correction for dispersion forces. DFT starts from a learned potential's guess (PET-MAD or PET-OMat) where that lies near the starting structure, and from the starting structure too where the guess goes far. A few collinear magnetic orders are tried wherever a moment survives, and the relaxation keeps the starting symmetry unless such an order lowers it. All this is at 0 K, for perfectly ordered crystals, without zero-point energy, spin–orbit coupling or a Hubbard U."}, "values": {"volume_Å3_per_atom": 12.47, "density_g_per_cm3": 6.96, "formation_energy_eV_per_atom": -0.108, "band_gap_eV": 0.0, "magnetic_order": "ferromagnetic", "net_spin_moment_μB_per_formula_unit": 3.43, "largest_atomic_spin_moment_μB": 3.27}, "structure": {"cell": {"a": 5.844}, "sites": [["Cu", "8c", 0.25, 0.25, 0.25], ["Mn", "4a", 0, 0, 0], ["Al", "4b", 0.5, 0.5, 0.5]], "relaxed_in": "PBE+D3", "starting_structure": "a measured one from the Crystallography Open Database", "before_relaxation": {"space_group": "Fm-3m", "cell": {"a": 5.95}, "sites": [["Cu", "8c", 0.25, 0.25, 0.25], ["Mn", "4a", 0, 0, 0], ["Al", "4b", 0.5, 0.5, 0.5]]}}, "measured": ["Measured at an unlisted temperature: a = 5.950 Å (Wyckoff, The Structure of Crystals, second edition, 1931; COD 5910083). Cells that old were often given in kX units, and so may be 0.2% too short. The relaxed volume is 5.2% smaller."], "notes_on_the_results": {"notes": ["Relaxed Cu₂MnAl: space group Fm-3m, 4 atoms in the primitive cell, 12.47 Å³ per atom, 6.96 g/cm³", "Neighbours: Cu has 4 Mn at 2.53 Å, 4 Al at 2.53 Å and 6 Cu at 2.92 Å. Mn has 8 Cu at 2.53 Å and 6 Al at 2.92 Å. Al has 8 Cu at 2.53 Å and 6 Mn at 2.92 Å.", "Formation energy: −0.108 eV per atom, from fcc Cu (space group Fm-3m), antiferromagnetic γ-Mn (space group I4/mmm, not its usual form) and fcc Al (space group Fm-3m).", "Magnetism: ferromagnetic, with a net moment of 3.43 μB per formula unit (μ₀M = 0.802 T). The moments within atomic spheres, whose radii are about 0.4 of each atom's shortest bond and so grow with it, are Cu 0.05, Mn 3.27, Al −0.05 μB.", "This is the lowest state found from five collinear starts. On the structure relaxed from parallel spins, rougher runs with fewer k-points give the states these energies in meV per Mn, by the share of Mn–Mn pairs that are opposed: parallel, 0; 1/3 at 4.13 Å and 1/3 at 5.84 Å, +59; 2/3 at 4.13 Å and none at 5.84 Å, +132; half at 4.13 Å and all at 5.84 Å, +192. With each relaxed and with the full k-points, the best other state of short period lies 119 meV per Mn higher. An order that turns over less often, as with two layers up and two down, or unevenly, as with one spin in four, lies closer to parallel spins, at +59 meV per Mn in the rougher runs, but isn't counted as the best other state. The list leaves out further states, from +216 up.", "Band gap (PBE+D3): none, so it is a metal. The density of states at the Fermi level, averaged over about 0.1 eV, is 0.32 per eV per atom. Its spin polarisation is 3%, in favour of the majority spin."]}, "run_times": {"this_calculation": ["PBE+D3 single point, 8 runs (spin-polarised): from 4 s (4 atoms, 6×6×6 k-mesh) to 13 s (16 atoms, 216 k-points, light settings) on 4 vCPUs (AMD EPYC), summing to 56 s.", "PBE+D3 relaxation, 3 runs (spin-polarised, 5 steps): from 5 s (4 atoms, 9×9×9 k-mesh) to 12 s (4 atoms, 16×16×16 k-mesh) on 4 vCPUs (AMD EPYC), summing to 26 s.", "PBE+D3 single point with band energies (4 atoms, 16×16×16 k-mesh, bands at 145 k-points, spin-polarised): 6 s on 4 vCPUs (AMD EPYC).", "s-dftd3, D3 dispersion energies at several volumes (4 atoms): 1 s on 4 vCPUs (Intel Xeon).", "Together these used 5.9 vCPU-minutes."]}}